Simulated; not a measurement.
{"formula": "Ir2ZnGe", "space_group": "P4/mmm", "property": "Mössbauer parameters", "of": {"nucleus": "193Ir"}, "method": {"name": "r²SCAN", "program": "dft", "known_error": "These runs use's own PAW data, which differ from the ground state's."}, "notes": ["Spin–orbit coupling is left out, which can move the gradients at and beside Ir. In our tests it moved some heavy elements' by next to nothing, and Bi's in Bi₂Se₃ by over half."], "values": {"sites": {"Ir": {"isomer_shift_mm_per_s": -1.29, "quadrupole_splitting_mm_per_s": -1.83, "Vzz_1e21_V_per_m2": -11.8, "asymmetry": 0.13, "Vzz_axis": "at right angles to c"}}}, "structure": {"cell": {"a": 4.225, "c": 3.094}, "sites": [["Ir", "2e", 0, 0.5, 0.5], ["Zn", "1a", 0, 0, 0], ["Ge", "1c", 0.5, 0.5, 0]], "relaxed_in": "r²SCAN", "starting_structure": "a calculated one from the Alexandria database"}, "ground_state": {"method": "r²SCAN", "program": "dft", "energy_above_hull_meV_per_atom": 112, "magnetic_order": "none"}, "notes_on_the_results": {"notes": ["The parameters are for atoms at rest. Velocities are for the γ ray of 73 keV. The splitting has the sign of eQVzz, for the ground level's tabulated quadrupole moment Q of +751 mb (Stone, IAEA, INDC(NDS)-0833, 2021).", "By Löwdin's projections in the DFT code, Ir's d orbitals hold 8.28 electrons, and dxy + dx²−y² − (dxz + dyz)/2 − dz² is −0.16, with z along the axis of Vzz. These counts move charge from anions to cations, so they compare only between sites with like neighbours, and to about 0.03 electron. A positive imbalance makes Vzz more positive, but uneven p orbitals, which aren't counted, often outweigh it.", "The isomer shift is against Ir metal, from the density at the nucleus by a straight line that is fitted to the measured shifts of 7 sites. So few sites make the known error itself unsure, and five of them are complex ions, which we calculated in salts of our own choice.", "The remaining notes are on the crystal's structure and ground state.", "Another structure of this formula, one built by analogy with a form of Rh₂ZnGe, in space group Fm-3m, lies 16 meV per atom below the crystal."]}, "run_times": {"this_property": ["r²SCAN single point with electric field gradients (4 atoms, 18,050 k-points): 2.5 min on 4 vCPUs (Intel Xeon).", "r²SCAN single point with electric field gradients on a coarser k-mesh as a check (4 atoms, 7,056 k-points): 65 s on 4 vCPUs (Intel Xeon).", "r²SCAN single point (4 atoms, 3,630 k-points): 20 s on 4 vCPUs (Intel Xeon).", "Together these used 16 vCPU-minutes."]}}